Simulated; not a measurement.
{"film": "amorphous In–Ga oxide (In:Ga = 1:1)", "defect": "one added H", "method": "Plane-wave PAW DFT in VASP 6.6.1, with the potentials In_d, Ga_d_GW, Zn, O and H, at 450 eV, in a periodic amorphous cell of about 72 metal atoms, made self-consistent at the one k-point (¼, ¼, ¼). Each run begins with a rough one in PBEsol, which in a charged cell gives a BRMIX warning, as it starts from neutral atoms. Every run is a single point at a structure that r²SCAN relaxed in our DFT code, in a cell that a learned potential had quenched. A defect's structure is a minimum from a search about one site. It needn't be the lowest there, nor its charge the stable one. The cell has one defect for about 100 O, and a uniform background cancels any charge. Its O are matched to the perfect film's by the least movement, which also names any vacant site, and a distance from the defect is from the nearest of that site and its H. r²SCAN and LAK are meta-GGAs, and HSE06 is a screened hybrid. A quadrupole coupling, as NMR sees it, is C_Q = eQV_zz/h, where V_zz is the largest principal value in size of the electric field gradient at the nucleus, with the atoms at rest and no spin. η is that tensor's asymmetry, from 0 to 1, and near 1 the sign of C_Q means little. Q is 2.85783 for ²H, −25.58 for ¹⁷O, 772 for ¹¹⁵In, 107 for ⁷¹Ga and 122 for ⁶⁷Zn, in mb (Pyykkö, Mol. Phys. 116, 1328, 2018), the last good to 8%. The cores are frozen, so their polarisation is left out. The atoms described are any H, any hydroxyl's O, the nearest metal to any H on metal and, where electrons are trapped, the nearby metal or pair of metals whose spheres gain most s electrons in r²SCAN. Beside an H, those must also match the metals that hold the electrons in our DFT code. If that leaves no O or no metal, the most changed one is added, which is that within 4 Å whose 1s level the defect moves most, up or down. In, Ga and Zn count as bonded to O within 2.65, 2.35 and 2.5 Å, and to H within 2.45, 2.2 and 2.25, and H to O within 1.3.", "film's_making": "The film is modelled by 8 cubic, periodic and stoichiometric cells of 180 atoms, with no surface and no hydrogen of their own. A learned potential cooled each from a melt, at 10 K/ps from 1,900 to 700 K, at no pressure. r²SCAN relaxed the cells to zero pressure, though a cube keeps a shear stress of about 1 GPa, and aged them: it put a vacancy (neutral, and +2) or a proton at each O, or a hydride beside each metal atom, relaxed, undid that and relaxed again, and kept any form that was over 0.04 eV lower with no O–O or metal–metal bond. A wider search can still find lower ones. A sputtered or ALD film isn't made so, and its structure may differ.", "known_errors": "Against PySCF's r²SCAN with all electrons in 11 small molecules, the gradients at In, Ga and Zn were on average 10 to 12% too small with the usual potentials, and 2 to 4% with semicore ones, which free the next s and p shells. With either they were about 4% too small at O, and 3% too large at H. In four cells of amorphous InGaZnO₄, semicore potentials raised In's by 10%, Ga's by 9% and Zn's by 4%. No value here is corrected for that. In five defects' cells with the usual potentials, a cutoff of 600 eV or four k-points moved an element's in r²SCAN by under 1% on average. No larger cell was tried, and no second code has repeated a film.", "lab_check": "Against seven measured couplings of Zn, Ga and O in crystalline oxides and hydroxides, r²SCAN's median miss was 20%, which misses our bar of 15%, LAK's 20% and HSE06's 18%. r²SCAN's were 20 to 26% too small at three Ga, 43% at the one Zn, and up to 17% too large at three O. With semicore potentials, which we tried afterwards, its median miss was 18%. We found none at In or H, or in a film.", "series": "Quadrupole couplings: added H atoms in amorphous In–Ga oxide (In:Ga = 1:1)", "cell": {"name": "cell 5, site 99", "atoms_with_no_defect": "In36 Ga36 O108", "side_Å": 13.21, "film's_density_g/cm³": 6.02}, "charge": "−1", "hydrogen_is": "H on metal", "atoms_within_4_Å_of_the_defect_or_described_below,_by_their_numbers_in_this_cell,_xyz_in_Å": "H 180: 0.00 0.00 0.00; Ga 53: 1.07 1.24 0.58; In 20: 0.34 -1.60 0.99; O 167: 1.07 0.10 2.10; O 151: -0.13 -0.33 -2.36; O 170: 2.13 0.88 -0.94; O 75: -0.30 2.51 0.13; O 142: -1.76 -1.85 0.47; O 132: 1.54 -2.19 -0.75; Ga 41: 1.80 -0.58 -2.24; Ga 59: -1.69 2.22 -1.08; O 97: -2.77 0.80 -0.83; In 28: -3.36 -0.40 0.90; O 77: 2.31 2.48 1.37; O 89: -0.94 -2.29 2.84; In 30: -0.18 1.17 -3.78; In 1: -2.41 -2.95 -1.17", "about_this_form": ["This form came from a search for H on metal, which usually isn't the lowest at this charge: in r²SCAN a hydroxyl beside a metal–metal bond is often lower."], "nuclei": [{"nucleus": "²H of atom 180", "is": "an H on metal", "neighbours_(and_how_many_O_each_metal_has)": "Ga at 1.74 Å (4 O), In at 1.91 Å (5 O); nearest O at 2.36 and 2.38 Å", "C_Q_MHz": {"r²SCAN": 0.042, "LAK": 0.044, "HSE06": 0.044}, "η": {"r²SCAN": 0.7, "LAK": 0.68, "HSE06": 0.69}}, {"nucleus": "¹⁷O of atom 167", "is": "the most changed O within 4 Å", "neighbours_(and_how_many_O_each_metal_has)": "Ga at 1.90 Å (4 O), In at 2.05 Å (5 O), In at 2.16 Å (5 O)", "from_the_defect_Å": 2.36, "in_the_perfect_film": "Ga at 1.85 Å (4 O), In at 2.12 Å (5 O), In at 2.17 Å (5 O)", "moved_from_there_Å": 0.28, "in_the_perfect_film_in_r²SCAN": {"C_Q_MHz": 5.95, "η": 0.34}, "C_Q_MHz": {"r²SCAN": 4.71, "LAK": 4.17, "HSE06": 5.02}, "η": {"r²SCAN": 0.24, "LAK": 0.23, "HSE06": 0.27}}, {"nucleus": "⁷¹Ga of atom 53", "is": "the nearest metal to an H on metal", "neighbours": "O at 1.89, 1.90, 1.92 and 1.92 Å; H at 1.74 Å; nearest metal In at 2.97 Å", "from_the_defect_Å": 1.74, "in_the_perfect_film": "O at 1.83, 1.83, 1.85 and 1.85 Å; nearest metal Ga at 3.09 Å", "moved_from_there_Å": 0.22, "in_the_perfect_film_in_r²SCAN": {"C_Q_MHz": -7.1, "η": 0.7}, "C_Q_MHz": {"r²SCAN": 9.7, "LAK": 9.9, "HSE06": 10.2}, "η": {"r²SCAN": 0.34, "LAK": 0.37, "HSE06": 0.33}}], "other_atoms_within_4_Å": {"columns": "the atom (and its neighbours), its distance from the defect in Å, C_Q in MHz in the perfect film in r²SCAN, the same here in r²SCAN, LAK and HSE06, and η here in r²SCAN", "rows": ["In 20 (5 O and 1 H, was 5 O) 1.91 152 -63 -63 -67 0.69", "O 151 (In2Ga) 2.38 2.50 3.01 2.82 3.11 0.64", "O 170 (Ga3) 2.49 5.21 4.85 4.45 5.11 0.46", "O 75 (Ga3) 2.53 5.23 4.81 4.39 5.06 0.41", "O 142 (In4) 2.59 4.54 3.25 3.08 3.39 0.10", "O 132 (In2Ga2) 2.78 -3.54 -2.63 -2.49 -2.73 0.53", "Ga 41 (6 O) 2.93 13.1 14.9 15.1 15.4 0.41", "Ga 59 (4 O) 2.99 25.3 24.2 24.4 25.0 0.08", "O 97 (InGa2) 3.00 5.09 5.21 4.85 5.43 0.42", "In 28 (6 O) 3.50 -280 -280 -278 -295 0.68", "O 77 (InGa2) 3.66 4.88 5.07 4.75 5.29 0.29", "O 89 (In3Ga) 3.77 2.30 2.44 2.38 2.48 0.30", "In 30 (5 O) 3.96 281 289 286 303 0.72", "In 1 (6 O) 3.99 -96 -131 -130 -140 0.44"]}, "run_times": ["r²SCAN ground state, with core levels and field gradients, in VASP, 2 runs (180 to 181 atoms): 480 to 792 s each on 16 vCPUs (Intel Xeon).", "LAK ground state, with core levels and field gradients, in VASP (181 atoms): 1,174 s on 16 vCPUs (AMD EPYC).", "HSE06 ground state, with core levels and field gradients, in VASP (181 atoms): 2,389 s on 16 vCPUs (AMD EPYC)."]}